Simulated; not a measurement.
{"formula": "C16H22Cl2N2O6PdS2", "space_group": "P-1", "property": "Bader charges", "method": {"name": "r²SCAN+rVV10, with Bader's analysis of the density", "program": "our DFT code", "known_error": "In our tests on over 100 crystals, our DFT code's and VASP's mean charges of an element differed by 0.01 e in the median, and by about 0.3 e at most, in perchlorates, where our DFT code's match a calculation with all the electrons."}, "notes": ["Sites are numbered by element in the order of the structure's list, and are given only where an element's atoms differ by 0.05 e or more.", "A Bader charge is not an oxidation state: in a salt it's usually smaller, and in an alloy it also counts how the atoms share the space.", "Our own script averages the atoms' charges, and gives any maximum of the density on a bond between two like atoms of a non-metal or metalloid to those atoms.", "The remaining notes are on the crystal's structure and ground state.", "In a crystal of molecules, the gap in r²SCAN+rVV10 was typically 35 to 45% narrower than by G₀W₀ in our tests."], "values": {"mean_charges_e": {"N": -1.28, "H": 0.15, "Pd": 0.75, "C": 0.29, "O": -1.27, "S": 1.26, "Cl": -0.56}, "charges_of_unlike_sites_e": {"H1": 0.13, "H2": 0.66, "H3": 0.07, "H4": 0.11, "H5": 0.09, "H6": 0.1, "H7": 0.07, "H8": 0.1, "H9": 0.1, "H10": 0.13, "H11": 0.14, "C1": 1.72, "C2": 0.53, "C3": 0.0, "C4": -0.19, "C5": -0.21, "C6": 0.48, "C7": -0.01, "C8": -0.01, "O1": -1.33, "O2": -1.23, "O3": -1.24}, "mean_basin_volumes_Å3": {"N": 12.2, "H": 5.8, "Pd": 18.5, "C": 9.7, "O": 18.1, "S": 15.4, "Cl": 32.9}}, "structure": {"cell": {"a": 4.607, "b": 9.832, "c": 12.41, "alpha": 105.46, "beta": 94.81, "gamma": 92.29}, "sites": [["N", "2i", 0.1899, 0.9955, 0.8582], ["H", "2i", 0.1003, 0.1647, 0.2401], ["H", "2i", 0.0932, 0.7462, 0.394], ["H", "2i", 0.2985, 0.6351, 0.7284], ["H", "2i", 0.27, 0.8321, 0.227], ["H", "2i", 0.3548, 0.553, 0.8941], ["H", "2i", 0.3249, 0.531, 0.5866], ["H", "2i", 0.384, 0.3732, 0.8982], ["H", "2i", 0.3061, 0.53, 0.1303], ["H", "2i", 0.3544, 0.4247, 0.3162], ["H", "2i", 0.4769, 0.9896, 0.4128], ["H", "2i", 0.4993, 0.154, 0.9438], ["Pd", "1a", 0, 0, 0], ["C", "2i", 0.0591, 0.8101, 0.5535], ["C", "2i", 0.0813, 0.9082, 0.7595], ["C", "2i", 0.1947, 0.9106, 0.6598], ["C", "2i", 0.4102, 0.5513, 0.6743], ["C", "2i", 0.4565, 0.4545, 0.8596], ["C", "2i", 0.42, 0.0859, 0.8621], ["C", "2i", 0.43, 0.0053, 0.6632], ["C", "2i", 0.4548, 0.9068, 0.2339], ["O", "2i", 0.0101, 0.3692, 0.7079], ["O", "2i", 0.1366, 0.2777, 0.4474], ["O", "2i", 0.1738, 0.8268, 0.4639], ["S", "2i", 0.3428, 0.3912, 0.7128], ["Cl", "2i", 0.0283, 0.2447, 0.0479]], "relaxed_in": "r²SCAN+rVV10", "starting_structure": "a measured one from the Crystallography Open Database"}, "ground_state": {"method": "r²SCAN+rVV10", "program": "our DFT code", "energy_above_hull_meV_per_atom": 232, "magnetic_order": "none"}, "notes_on_the_results": {"notes": ["The remaining notes are on the crystal's structure and ground state.", "Its volume ends 8% smaller than in the measured structure from which it began. The calculation leaves out thermal and zero-point expansion."]}, "run_times": {"this_property": ["Our DFT code, r²SCAN+rVV10 single point with Bader charges (51 atoms, 84 k-points): 35 s on 16 vCPUs (AMD EPYC)."]}}